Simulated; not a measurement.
{"material": "HfNi₂Si₂ on AlSb(001)", "family": "metallic compounds on III–V and II–VI semiconductors", "design": {"semiconductor": "AlSb", "face": "(001)", "contact": "HfNi2Si2"}, "name": "HfNi₂Si₂ on AlSb(001)", "semiconductor": "AlSb", "semiconductor_face": "(001)", "contact": "HfNi2Si2", "contact_structure": "relaxed from COD 1539240", "contact_space_group": "I4/mmm", "spin": "none, so any magnetic order is left out", "terminating_element": null, "segregated_element": null, "method": "Periodic cells of alternating semiconductor and contact, each with two interfaces and its own orientation of the contact, which takes the strain. The learned potential PET-MAD chose each cell's endings and arrangement. Our DFT code then relaxed all but the semiconductor's middle in r²SCAN (PAW, 480 eV). A barrier joins r²SCAN's Fermi level to the bulk's HSE06 band edges through the electrostatic potential in that middle, with spin–orbit coupling in the valence edge. It and the interface energy are means of the cell's two interfaces. The interface energy is against the bulk semiconductor and the strained contact, whose strain energy is the learned potential's, at the chemical potentials given, which are in the middle of any range that is left free, and against the pure element for any added atoms. That with no reservoir has each cell at the potentials that favour it least, of those that the two crystals allow. A relaxation has settled once its forces are under 0.12 eV/Å and the next step promises under 0.03 eV, or once they are under 0.35 eV/Å and two steps have gained under 0.03 eV.", "check_against_measurements": {"summary": "This method failed its comparison with measurements on such contacts. Against 47 published barriers of cleanly laid contacts on III–V crystals, nearly all pure metals and two on an antimony-covered face, it was 0.30 eV off (root mean square), and 0.19 eV too low on average. The difference between two contacts on one crystal was 0.22 eV off, which is worse than the 0.17 eV of predicting none, though the difference between two semiconductors under one metal did beat that. These compounds, the ordered alloys and interface energies are unchecked. So these values are this method's, and aren't known to be a real contact's.", "properties": {}}, "notes": ["with one cell, the barrier is that of the arrangement found, and another search could give a different one", "every interface is clean and at 0 K; the search lets the outer 3 to 4 Å of each crystal mix, which for a reactive metal can take up most or all of the contact, as that may be only 11 Å thick", "the search is short and can miss the lowest arrangement, and the barriers have no image lowering or band bending", "the k-mesh is shifted to leave out the zone's centre, so states at a band's very edge aren't sampled; a negative barrier means that the Fermi level lies in the band, and its size is rough", "VASP supplied the band edges' small steps from the k-mesh to the true extrema, and the spin–orbit shift"], "caution": "Some of these results are doubtful; see the notes after them.", "electron_barrier_eV": 0.93, "hole_barrier_eV": 0.64, "hse06_band_gap_eV": 1.57, "interface_energy_J_per_m2": 1.14, "interface_energy_with_no_reservoir_J_per_m2": 2.73, "values_are": "means over the cells", "cells_without_a_result": 0, "barrier_standard_error_eV": 0.14, "barrier_standard_error_is": "from the 0.14 eV by which such a contact's cells usually scatter", "chemical_potentials_against_the_elements_eV": {"Al": -0.27, "Sb": -0.27, "Hf": -1.29, "Ni": -0.65, "Si": -0.65}, "cells": [{"contact_face": "(001)", "contact_strains_percent": [5.0, 5.0], "area_angstrom2": 76.4, "formula": "Al28Hf20Ni30Sb34Si29", "electron_barrier_eV": 0.93, "hole_barrier_eV": 0.64, "interface_energy_J_per_m2": 1.14, "k_mesh": [4, 4, 1], "largest_force_eV_per_angstrom": 0.114, "relaxation_settled": true, "thickest_mixed_layer_angstrom": 0.3, "contact_atoms": 79, "contact_atoms_over_3.6_angstrom_from_the_semiconductors": 56, "structure_from_the_learned_potential": {"lattice_angstrom": [[8.74, 0.0, 0.0], [0.0, 8.74, 0.0], [-2.566, 0.985, 38.742]], "species": ["Ni", "Ni", "Ni", "Ni", "Ni", "Ni", "Ni", "Ni", "Ni", "Ni", "Si", "Si", "Si", "Si", "Sb", "Hf", "Hf", "Hf", "Hf", "Hf", "Sb", "Sb", "Sb", "Sb", "Al", "Al", "Al", "Al", "Sb", "Sb", "Sb", "Sb", "Al", "Al", "Al", "Al", "Sb", "Sb", "Sb", "Sb", "Al", "Al", "Al", "Al", "Sb", "Sb", "Sb", "Sb", "Al", "Al", "Al", "Al", "Sb", "Sb", "Sb", "Sb", "Al", "Al", "Al", "Al", "Sb", "Sb", "Sb", "Sb", "Al", "Al", "Al", "Al", "Sb", "Sb", "Sb", "Sb", "Al", "Al", "Al", "Al", "Sb", "Sb", "Sb", "Sb", "Sb", "Hf", "Hf", "Hf", "Hf", "Hf", "Si", "Si", "Si", "Si", "Si", "Ni", "Ni", "Ni", "Ni", "Ni", "Ni", "Ni", "Ni", "Ni", "Ni", "Si", "Si", "Si", "Si", "Si", "Hf", "Hf", "Hf", "Hf", "Hf", "Si", "Si", "Si", "Si", "Si", "Ni", "Ni", "Ni", "Ni", "Ni", "Ni", "Ni", "Ni", "Ni", "Ni", "Si", "Si", "Si", "Si", "Si", "Hf", "Hf", "Hf", "Hf", "Hf", "Si", "Si", "Si", "Si", "Si"], "cartesian_positions_angstrom": [[4.375, 6.502, -13.801], [0.838, 4.742, -13.774], [7.907, 8.261, -13.76], [0.002, 2.118, -13.744], [6.974, 5.63, -13.748], [3.512, 3.832, -13.71], [5.227, 0.413, -13.699], [1.766, 7.366, -13.736], [6.076, 2.986, -13.678], [2.66, 1.267, -13.673], [2.62, 5.595, -12.642], [6.128, 7.397, -12.629], [7.825, 3.9, -12.577], [0.923, 0.349, -12.549], [4.373, 2.124, -11.836], [8.736, 6.49, -11.767], [1.593, 3.064, -11.734], [7.159, 1.196, -11.712], [5.173, 4.929, -11.598], [3.567, 8.056, -11.581], [7.332, 3.644, -10.027], [2.426, 5.511, -10.019], [1.436, 0.672, -10.004], [6.313, 7.49, -10.012], [4.079, 8.641, -8.674], [4.688, 4.431, -8.677], [8.221, 8.788, -8.403], [0.461, 4.401, -8.366], [4.372, 6.537, -6.948], [4.374, 2.173, -7.129], [-0.006, 6.6, -6.936], [0.005, 2.208, -6.863], [6.555, 2.185, -5.408], [6.555, 6.555, -5.408], [2.185, 2.185, -5.408], [2.185, 6.555, -5.408], [6.555, 4.37, -3.863], [6.555, 0.0, -3.863], [2.185, 4.37, -3.863], [2.185, 0.0, -3.863], [0.0, 0.0, -2.318], [0.0, 4.37, -2.318], [4.37, 0.0, -2.318], [4.37, 4.37, -2.318], [0.0, 2.185, -0.772], [0.0, 6.555, -0.772], [4.37, 2.185, -0.772], [4.37, 6.555, -0.772], [2.185, 6.555, 0.772], [2.185, 2.185, 0.772], [6.555, 6.555, 0.772], [6.555, 2.185, 0.772], [2.185, 0.0, 2.318], [2.185, 4.37, 2.318], [6.555, 0.0, 2.318], [6.555, 4.37, 2.318], [4.37, 4.37, 3.863], [4.37, 0.0, 3.863], [0.0, 4.37, 3.863], [0.0, 0.0, 3.863], [4.37, 6.555, 5.408], [4.37, 2.185, 5.408], [0.0, 6.555, 5.408], [0.0, 2.185, 5.408], [6.537, 2.211, 6.875], [6.537, 6.577, 6.972], [2.207, 2.167, 6.983], [2.204, 6.508, 6.973], [6.437, 4.324, 8.432], [6.59, 0.103, 8.45], [2.272, 8.702, 8.545], [2.16, 4.335, 8.578], [8.585, 4.319, 9.956], [0.04, 0.154, 9.978], [4.479, 0.064, 10.111], [4.357, 4.354, 10.182], [8.21, 6.632, 11.251], [5.308, 6.606, 11.547], [0.026, 2.249, 11.611], [4.426, 2.129, 12.005], [2.391, 5.712, 12.273], [1.835, 3.131, 13.823], [3.551, 8.244, 13.836], [7.026, 1.44, 13.856], [5.237, 4.855, 13.946], [0.124, 6.626, 14.018], [0.976, 0.477, 14.468], [7.906, 4.025, 14.484], [6.211, 7.537, 14.513], [4.42, 2.217, 14.698], [2.684, 5.726, 14.85], [0.052, 2.233, 15.771], [2.66, 1.34, 15.818], [7.029, 5.758, 15.83], [4.501, 6.663, 15.855], [5.316, 0.475, 15.855], [6.201, 3.124, 15.852], [7.969, 8.406, 15.854], [0.866, 4.804, 15.919], [3.555, 3.932, 15.924], [1.809, 7.549, 15.943], [7.063, 1.379, 17.0], [3.58, 8.385, 17.027], [0.039, 6.617, 17.012], [5.308, 4.869, 17.01], [1.778, 3.059, 17.014], [7.912, 3.985, 18.131], [4.434, 2.238, 18.151], [0.931, 0.488, 18.144], [6.182, 7.496, 18.135], [2.678, 5.726, 18.152], [7.049, 1.372, 19.306], [3.558, 8.362, 19.329], [0.05, 6.611, 19.316], [5.304, 4.864, 19.314], [1.799, 3.104, 19.317], [0.051, 2.239, 20.44], [5.307, 0.503, 20.444], [1.802, 7.481, 20.44], [7.049, 5.728, 20.444], [3.551, 3.983, 20.428], [6.177, 3.116, 20.445], [2.683, 1.369, 20.448], [7.926, 8.366, 20.436], [4.426, 6.607, 20.442], [0.927, 4.859, 20.43], [7.928, 3.984, 21.573], [4.427, 2.247, 21.574], [0.932, 0.495, 21.565], [6.178, 7.486, 21.55], [2.678, 5.727, 21.561], [0.061, 6.603, 22.727], [5.298, 4.85, 22.733], [1.805, 3.11, 22.72], [7.049, 1.372, 22.735], [3.549, 8.356, 22.725], [7.952, 3.965, 23.881], [4.393, 2.254, 23.883], [0.935, 0.531, 23.87], [6.174, 7.489, 23.849], [2.67, 5.695, 23.867]]}, "structure_relaxed_in_r2scan": {"lattice_angstrom": [[8.74, 0.0, 0.0], [0.0, 8.74, 0.0], [-2.563, 0.994, 38.781]], "species": ["Ni", "Ni", "Ni", "Ni", "Ni", "Ni", "Ni", "Ni", "Ni", "Ni", "Si", "Si", "Si", "Si", "Sb", "Hf", "Hf", "Hf", "Hf", "Hf", "Sb", "Sb", "Sb", "Sb", "Al", "Al", "Al", "Al", "Sb", "Sb", "Sb", "Sb", "Al", "Al", "Al", "Al", "Sb", "Sb", "Sb", "Sb", "Al", "Al", "Al", "Al", "Sb", "Sb", "Sb", "Sb", "Al", "Al", "Al", "Al", "Sb", "Sb", "Sb", "Sb", "Al", "Al", "Al", "Al", "Sb", "Sb", "Sb", "Sb", "Al", "Al", "Al", "Al", "Sb", "Sb", "Sb", "Sb", "Al", "Al", "Al", "Al", "Sb", "Sb", "Sb", "Sb", "Sb", "Hf", "Hf", "Hf", "Hf", "Hf", "Si", "Si", "Si", "Si", "Si", "Ni", "Ni", "Ni", "Ni", "Ni", "Ni", "Ni", "Ni", "Ni", "Ni", "Si", "Si", "Si", "Si", "Si", "Hf", "Hf", "Hf", "Hf", "Hf", "Si", "Si", "Si", "Si", "Si", "Ni", "Ni", "Ni", "Ni", "Ni", "Ni", "Ni", "Ni", "Ni", "Ni", "Si", "Si", "Si", "Si", "Si", "Hf", "Hf", "Hf", "Hf", "Hf", "Si", "Si", "Si", "Si", "Si"], "cartesian_positions_angstrom": [[4.378, 6.495, -13.849], [0.837, 4.733, -13.791], [7.903, 8.25, -13.779], [0.003, 2.113, -13.738], [6.965, 5.628, -13.753], [3.52, 3.803, -13.721], [5.224, 0.428, -13.719], [1.774, 7.362, -13.739], [6.096, 2.98, -13.687], [2.643, 1.254, -13.681], [2.647, 5.581, -12.674], [6.099, 7.403, -12.663], [7.818, 3.888, -12.576], [0.924, 0.346, -12.541], [4.38, 2.108, -11.846], [8.735, 6.474, -11.819], [1.602, 3.095, -11.737], [7.16, 1.144, -11.682], [5.168, 4.92, -11.597], [3.566, 8.041, -11.577], [7.33, 3.53, -10.013], [2.419, 5.576, -10.02], [1.467, 0.781, -9.985], [6.308, 7.368, -10.027], [4.12, 8.631, -8.696], [4.651, 4.434, -8.686], [8.196, 8.847, -8.464], [0.446, 4.393, -8.38], [4.371, 6.538, -6.938], [4.375, 2.167, -7.132], [-0.011, 6.629, -6.967], [0.008, 2.213, -6.851], [6.555, 2.185, -5.408], [6.555, 6.555, -5.408], [2.185, 2.185, -5.408], [2.185, 6.555, -5.408], [6.555, 4.37, -3.863], [6.555, 0.0, -3.863], [2.185, 4.37, -3.863], [2.185, 0.0, -3.863], [0.0, 0.0, -2.318], [0.0, 4.37, -2.318], [4.37, 0.0, -2.318], [4.37, 4.37, -2.318], [0.0, 2.185, -0.772], [0.0, 6.555, -0.772], [4.37, 2.185, -0.772], [4.37, 6.555, -0.772], [2.185, 6.555, 0.772], [2.185, 2.185, 0.772], [6.555, 6.555, 0.772], [6.555, 2.185, 0.772], [2.185, 0.0, 2.318], [2.185, 4.37, 2.318], [6.555, 0.0, 2.318], [6.555, 4.37, 2.318], [4.37, 4.37, 3.863], [4.37, 0.0, 3.863], [0.0, 4.37, 3.863], [0.0, 0.0, 3.863], [4.37, 6.555, 5.408], [4.37, 2.185, 5.408], [0.0, 6.555, 5.408], [0.0, 2.185, 5.408], [6.539, 2.204, 6.878], [6.538, 6.575, 6.97], [2.204, 2.166, 6.985], [2.207, 6.515, 6.98], [6.437, 4.324, 8.425], [6.594, 0.096, 8.446], [2.283, 8.701, 8.548], [2.149, 4.338, 8.567], [8.579, 4.324, 9.976], [0.047, 0.162, 9.984], [4.487, 0.07, 10.107], [4.347, 4.341, 10.151], [8.153, 6.649, 11.261], [5.279, 6.566, 11.465], [0.037, 2.247, 11.614], [4.502, 2.15, 11.962], [2.407, 5.691, 12.312], [1.834, 3.133, 13.834], [3.544, 8.232, 13.854], [7.011, 1.452, 13.835], [5.203, 4.873, 13.945], [0.149, 6.607, 14.017], [0.982, 0.468, 14.496], [7.899, 4.003, 14.556], [6.196, 7.569, 14.572], [4.408, 2.219, 14.698], [2.678, 5.721, 14.897], [0.065, 2.222, 15.771], [2.659, 1.342, 15.829], [7.014, 5.783, 15.789], [4.495, 6.683, 15.879], [5.305, 0.508, 15.885], [6.177, 3.109, 15.862], [7.966, 8.407, 15.818], [0.872, 4.792, 15.946], [3.55, 3.917, 15.933], [1.836, 7.551, 15.973], [7.074, 1.377, 16.996], [3.585, 8.405, 17.047], [0.035, 6.622, 16.995], [5.306, 4.867, 16.998], [1.778, 3.052, 17.025], [7.909, 3.994, 18.118], [4.434, 2.253, 18.192], [0.936, 0.489, 18.15], [6.18, 7.494, 18.127], [2.683, 5.734, 18.168], [7.056, 1.371, 19.294], [3.561, 8.365, 19.34], [0.043, 6.61, 19.299], [5.31, 4.861, 19.3], [1.8, 3.108, 19.315], [0.053, 2.238, 20.454], [5.316, 0.505, 20.459], [1.796, 7.478, 20.446], [7.05, 5.728, 20.454], [3.557, 3.984, 20.446], [6.181, 3.115, 20.454], [2.686, 1.376, 20.472], [7.927, 8.365, 20.445], [4.429, 6.598, 20.45], [0.919, 4.862, 20.444], [7.923, 3.984, 21.604], [4.438, 2.249, 21.603], [0.934, 0.491, 21.593], [6.179, 7.482, 21.581], [2.674, 5.73, 21.587], [0.052, 6.605, 22.714], [5.302, 4.865, 22.737], [1.804, 3.114, 22.736], [7.049, 1.366, 22.737], [3.56, 8.351, 22.711], [7.95, 3.96, 23.906], [4.406, 2.26, 23.909], [0.942, 0.534, 23.898], [6.18, 7.49, 23.876], [2.672, 5.692, 23.895]]}}], "notes_on_the_results": {"notes": ["in cell 1 the two interfaces together are rich in the semiconductor's anions, as the search could choose among a face's endings and add atoms; a real contact with fewer to draw on could have another barrier", "the search could add or remove atoms at the chemical potentials given, as if from a reservoir, and the interface energy includes what that gained; had the two crystals been their only source, with pure elements left over, the same cells would give 2.73 J/m², or less if those elements reacted in turn"]}, "run_times": ["structure search with the learned potential PET-MAD, 2 runs (137 to 141 atoms): 671 to 846 s each on 16 vCPUs (AMD EPYC).", "r²SCAN relaxation in our DFT code (141 atoms): 192 s on 16 vCPUs (Intel Xeon).", "r²SCAN single point in our DFT code (141 atoms): 1,426 s on 16 vCPUs (AMD EPYC)."]}